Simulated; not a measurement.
{"film": "amorphous InGaZnO₄ (cooled at 270 K/ps)", "defect": "one added H", "method": "Plane-wave PAW DFT in VASP 6.6.1, with the potentials In_d, Ga_d_GW, Zn, O and H, at 450 eV, in a periodic amorphous cell of about 72 metal atoms, made self-consistent at the one k-point (¼, ¼, ¼). Each run begins with a rough one in PBEsol, which in a charged cell gives a BRMIX warning, as it starts from neutral atoms. Every run is a single point at a structure that r²SCAN relaxed in our DFT code, in a cell that a learned potential had quenched. A defect's structure is a minimum from a search about one site. It needn't be the lowest there, nor its charge the stable one. The cell has one defect for about 100 O, and a uniform background cancels any charge. Its O are matched to the perfect film's by the least movement, which also names any vacant site, and a distance from the defect is from the nearest of that site and its H. r²SCAN and LAK are meta-GGAs, and HSE06 is a screened hybrid. A shift is a core electron's binding energy, as XPS sees it, less its element's mean in the perfect cell. An initial-state shift has no hole, and is that of the depth of r²SCAN's 1s level, for the metals too. A shift with the hole comes from the cost in total energy of taking an electron from one atom's O 1s, In 3d, Ga 2p or Zn 2p shell and out of the cell, while the valence electrons relax, without spin, and the atoms and the other core electrons are held. That cost less the 1s level's depth is set against its mean over eight O, or two atoms of that metal, drawn at random from the perfect cell, and the difference is added to the initial-state shift. A defect's cell is aligned with the perfect one on the levels of the half of the atoms that lie furthest from the defect. The atoms described are any hydroxyl's O, the nearest metal to any H on metal and, where electrons are trapped, the nearby metal or pair of metals whose spheres gain most s electrons in r²SCAN. Beside an H, those must also match the metals that hold the electrons in our DFT code. If that leaves no O or no metal, the most changed one is added, which is that within 4 Å whose 1s level the defect moves most, up or down. In, Ga and Zn count as bonded to O within 2.65, 2.35 and 2.5 Å, and to H within 2.45, 2.2 and 2.25, and H to O within 1.3.", "film's_making": "The film is modelled by 8 cubic, periodic and stoichiometric cells of 168 atoms, with no surface and no hydrogen of their own. A learned potential cooled each from a melt, at 270 K/ps from 1,900 to 700 K, at no pressure. r²SCAN relaxed the cells to zero pressure, though a cube keeps a shear stress of about 1 GPa, and aged them: it put a vacancy (neutral, and +2) or a proton at each O, or a hydride beside each metal atom, relaxed, undid that and relaxed again, and kept any form that was over 0.04 eV lower with no O–O or metal–metal bond. A wider search can still find lower ones. A sputtered or ALD film isn't made so, and its structure may differ.", "known_errors": "An initial-state shift can have the wrong sign beside a defect: in our first 450 or so defects, r²SCAN's hole added 0.4 to 1.0 eV at a hydroxyl, and took 0.3 to 1.0 eV from a metal with trapped electrons, 0.2 ± 0.1 from a hydride's metal and 0.1 ± 0.2 from an O beside a vacancy. Beside a charged defect that was alone, with no free carriers, the shifts would be roughly 0.2 eV higher for each positive charge and lower for each negative one, which can be 100% of them, and that isn't added. The few drawn atoms leave the zero of the shifts with a hole unsure by about 0.04 eV, or 8% of a shift of 0.5 eV. In five defects' cells, a cutoff of 600 eV or four k-points moved r²SCAN's shifts by at most 0.01 eV, or 2% of their mean size. Between gases, such shifts were within about 5% of those of PySCF with all electrons, though each metal had only two or three gases. No larger cell was tried, and no second code has repeated a film.", "lab_check": "Against hydroxyls' measured O 1s shifts in eight crystalline hydroxides and oxyhydroxides, r²SCAN's were 14% (0.16 eV) off on average, mostly too small, which passes our bar of 25%. LAK's and HSE06's were 12% off. In amorphous InGaZnO₄, ZnGa₂O₄ and ZnAl₂O₄, seven separations of O 1s from a metal's line, less the same in that metal's own oxide, were 92% (0.23 eV) off in r²SCAN, which misses that bar, though the sources themselves scatter by 0.1 to 0.3 eV. The shifts of metal–metal bonds in GaSe and InSe had the right sign and were 33% too small, but are too few for a test. No shift at a vacancy or a hydride was checked.", "series": "XPS shifts: added H atoms in amorphous InGaZnO₄ (cooled at 270 K/ps)", "cell": {"name": "cell 3, site 91", "atoms_with_no_defect": "In24 Ga24 Zn24 O96", "side_Å": 13.01, "film's_density_g/cm³": 5.75}, "charge": "+1", "hydrogen_is": "a hydroxyl", "atoms_within_4_Å_of_the_defect_or_described_below,_by_their_numbers_in_this_cell,_xyz_in_Å": "H 168: 0.00 0.00 0.00; O 118: 0.01 0.53 -0.87; O 151: 0.13 -1.07 1.12; Ga 25: -0.58 -0.71 -2.14; Zn 51: 1.71 -1.84 0.14; O 72: 0.47 -2.10 -1.61; Zn 59: 0.56 -0.11 2.66; In 7: 1.60 1.92 -1.18; O 75: -2.90 -0.29 0.88; O 158: 1.72 1.39 2.17; O 104: -2.45 1.89 -1.07; O 157: 3.13 0.97 -0.09; O 91: -2.37 -1.23 -2.14; O 148: 0.03 3.46 0.03; In 15: -0.66 -2.94 1.73; Ga 37: -3.05 -1.61 -0.44; O 99: 2.90 -1.27 1.68; Ga 31: -1.13 3.12 -1.39; Ga 30: -3.29 1.49 0.49; O 141: -2.01 -3.09 -0.04; O 139: 0.14 2.65 -2.69; O 78: -0.03 -0.24 -3.84; O 115: 0.85 -3.74 0.47; Ga 43: 3.43 0.52 1.72; O 156: 3.22 -1.83 -1.33; O 113: -2.56 2.43 1.87", "about_this_form": ["The film doesn't go back once this defect is undone, so its changes include a lasting rearrangement."], "atoms": [{"line": "O 1s of atom 118", "is": "a hydroxyl's O", "neighbours_(and_how_many_O_each_metal_has)": "Ga at 1.87 Å (4 O), In at 2.14 Å (6 O); H at 1.022 Å", "from_the_defect_Å": 1.02, "in_the_perfect_film": "Ga at 1.82 Å (4 O), In at 2.02 Å (6 O), Zn at 2.06 Å (5 O)", "moved_from_there_Å": 0.58, "initial-state_shift_in_r²SCAN_eV": 0.3, "of_which_the_change_from_the_perfect_film_eV": 1.08, "shift_with_the_hole_eV": {"r²SCAN": 0.91, "LAK": 1.0, "HSE06": 0.92}}, {"line": "In 3d of atom 7", "is": "the most changed metal within 4 Å", "neighbours": "O at 2.09, 2.10, 2.14, 2.23, 2.26 and 2.51 Å; nearest metal Ga at 2.99 Å", "from_the_defect_Å": 2.77, "in_the_perfect_film": "O at 2.02, 2.08, 2.13, 2.25, 2.31 and 2.45 Å; nearest metal Ga at 2.99 Å", "moved_from_there_Å": 0.06, "initial-state_shift_in_r²SCAN_eV": 0.0, "of_which_the_change_from_the_perfect_film_eV": 0.37, "shift_with_the_hole_eV": {"r²SCAN": 0.05, "LAK": 0.04, "HSE06": 0.02}}], "other_atoms_within_4_Å": {"columns": "the atom (and its neighbours), its distance from the defect in Å, its initial-state shift in r²SCAN, and the change in that from the perfect film, in eV", "rows": ["O 151 (InZn2) 1.55 -0.77 0.48", "Ga 25 (4 O) 2.33 -0.02 0.18", "Zn 51 (5 O) 2.52 -0.28 0.22", "O 72 (GaZn3) 2.69 -0.31 -0.02", "Zn 59 (3 O) 2.72 0.43 0.17", "O 75 (InGa2) 3.05 0.30 0.01", "O 158 (Ga2Zn) 3.10 0.09 0.00", "O 104 (Ga2Zn) 3.28 0.04 -0.18", "O 157 (InGa2) 3.28 -0.19 0.04", "O 91 (Ga2Zn) 3.42 0.47 0.06", "O 148 (InGaZn2) 3.46 0.09 0.04", "In 15 (6 O) 3.47 -0.67 0.26", "Ga 37 (4 O) 3.48 -0.07 0.08", "O 99 (InGaZn) 3.59 -0.36 0.01", "Ga 31 (4 O) 3.60 -0.14 0.00", "Ga 30 (4 O) 3.65 -0.08 -0.05", "O 141 (InGaZn2) 3.69 -0.20 0.19", "O 139 (In3Ga) 3.78 0.07 0.06", "O 78 (InGaZn2) 3.85 0.35 0.09", "O 115 (In2Zn2) 3.87 -0.09 0.15", "Ga 43 (5 O) 3.87 -0.29 -0.05", "O 156 (GaZn3) 3.93 0.06 0.13", "O 113 (InGaZn) 4.00 0.19 0.00"]}, "initial-state_shifts_in_r²SCAN_of_the_cell's_95_O_other_than_a_hydroxyl's": {"mean_change_from_the_perfect_film_of_the_15_within_4_Å_eV": 0.07, "greatest_eV": {"here": 0.98, "at_the_same_sites_in_the_perfect_film": 1.0}, "number_over_+0.8_eV": {"here": 6, "at_the_same_sites_in_the_perfect_film": 6}}, "rough_addition_to_the_shifts_beside_the_defect_if_it_were_alone,_with_no_background_or_free_carriers,_as_a_point_charge_in_the_film's_calculated_static_permittivity_eV": 0.21, "mean_seconds_for_one_hole_on_16_vCPUs,_with_the_last_two_starting_from_r²SCAN's_orbitals": {"the start in PBEsol": 234, "r²SCAN": 386, "LAK": 453, "HSE06": 2452}, "run_times": ["r²SCAN ground state, with core levels and field gradients, in VASP, 2 runs (168 to 169 atoms): 626 to 951 s each on 16 vCPUs (AMD EPYC).", "single points with a core hole in r²SCAN, then LAK, then HSE06, in VASP, 2 runs (169 atoms): 2,874 to 4,181 s each on 16 vCPUs (AMD EPYC, Intel Xeon).", "LAK ground state, with core levels and field gradients, in VASP (169 atoms): 940 s on 16 vCPUs (AMD EPYC).", "HSE06 ground state, with core levels and field gradients, in VASP (169 atoms): 3,361 s on 16 vCPUs (AMD EPYC)."]}